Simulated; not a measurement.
{"reaction": "PH2(SiH3) → PH2 + SiH3", "what": "Loss of SiH3 from (silyl)phosphine as a radical, in the gas", "ligands": {"SiH3": "silyl"}, "about": "Each species is calculated as one uncharged molecule in vacuum, in its lowest form found, whatever its form in a real solid, liquid or vapour. Molecules are chosen to fill series, and some have never been made.", "series": ["Loss of SiH3 from MH2(SiH3) as a radical, in the gas", "Loss of X from PH2X as a radical, in the gas", "Loss of SiH3 from P(SiH3)Z2 as a radical, in the gas"], "method": {"program": "The DFT code, in Gaussian basis sets, with all electrons and scalar relativity (X2C).", "structures": "Shapes, conformers and spins were searched with the learned potential OrbMol-v2. The lowest few of each spin were then relaxed in PBE0-D3(BJ), which also gave the harmonic vibrations. That used x2c-TZVPPall on C and H, and the energies' basis on other atoms.", "energies": "Single points on those structures, each with a search for lower electronic states, in x2c-TZVPPall (quadruple zeta from K on) with added diffuse functions, and with no counterpoise correction. Open shells are unrestricted, and so is a singlet where that lowers it. Each species has the spin that is lowest in ωB97M-V, which is the main method. ωB97M(2) is a double hybrid.", "CCSD(T)": "On restricted Hartree–Fock orbitals, in x2c-TZVPPall, plus MP2's change on going to x2c-QZVPPall with added diffuse functions. Hf to Hg instead have cc-pwCVTZ-PP and cc-pwCVQZ-PP, with core potentials. The valence is correlated, with any shells just under it, and the rest is frozen. It isn't extrapolated to a complete basis.", "thermal_terms": "An ideal gas at 1 bar, of rigid rotors with PBE0-D3(BJ)'s unscaled harmonic vibrations. The entropy of modes under about 100 cm⁻¹ is damped by Grimme's formula. Only one conformer counts, so entropies and free energies of floppy molecules are rough. All the methods share these terms, and the spin–orbit shift.", "charges_and_bond_orders": "Intrinsic charges and spin populations come from the DFT code's own form of intrinsic atomic orbitals, and bond orders are Wiberg–Mayer indices in similar orbitals.", "spin_orbit_coupling": "Only degenerate radicals' first-order lowering is counted, from their PBE0 orbitals, or for a free atom from the DFT code's built-in PBE atom."}, "check_against_measurements": "On 36 measured main-group bond enthalpies (nearly all to H, halogens or alkyls, and none of them to Ga or In), ωB97M-V is off by a mean of 10 kJ/mol (3.1%), and passes the marks that were set beforehand. Its changes between like molecules are 18% off, and 40 of the 40 clear ones have the right sign. The other methods' mean errors are PBE0-D3(BJ) 4.7% on 39, r²SCAN-D4 5.4% on 39, ωB97M(2) 3.3%, CCSD(T) 3.3% on 38. Cases that the two ωB97M functionals were probably fitted to don't count for those.", "check_of_the_search": "Of 139 random reactions that were searched again, with 2.5 times the effort and other random starts, 0 of 263 species and 2 of 32 saddles came out over 4 kJ/mol lower. The largest fall in a barrier was 41 kJ/mol (13%). The reaction enthalpies moved by a mean of 0.1 kJ/mol (0.04%). That leaves out 1 whose repeat hadn't ended.", "products_less_reactants": {"enthalpy_at_298_K_kJ_per_mol": {"ωB97M-V": 303.1, "PBE0-D3(BJ)": 292.3, "r²SCAN-D4": 279.9, "ωB97M(2)": 301.0, "CCSD(T)": 293.1}, "agreement": "The 5 values agree on its sign. They span 23 kJ/mol, or 8% of ωB97M-V's.", "its_parts_kJ_per_mol": {"ωB97M-V electronic energy": 316.5, "spin–orbit shift": 0.0, "PBE0-D3(BJ) zero-point energy": -19.4, "heating to 298 K": 6.0}, "PBE0-D3(BJ)_entropy_at_298_K_J_per_mol_K": 150, "ωB97M-V_Gibbs_energy_at_1_bar_kJ_per_mol": {"298 K": 258, "500 K": 228, "700 K": 198}, "D3(BJ)_dispersion's_part_of_PBE0's_value_kJ_per_mol": 6.1}, "the_broken_bond_in_PBE0-D3(BJ)": {"ligand": "SiH3", "distances_Å": {"P–Si": 2.255}, "bond_order": 1.02, "relaxed_force_constant_N_per_m": 190, "ligand's_intrinsic_charge_e": 0.11, "ligand's_Bader_charge_e": 0.55, "electronic_energy_to_part_the_unrelaxed_fragments_kJ_per_mol": 306, "their_relaxation_afterwards_kJ_per_mol": {"the rest": 0, "the ligand": -1}}, "ceilings_on_the_rate": {"method": "A rough ceiling, as no path was searched: the equilibrium constant, times the rate at which the two products would rejoin if every collision of hard spheres 5 Å across did so, and at most kT/h. A barrier to rejoining, a change of spin or the need to line up makes the real rate lower, perhaps by powers of ten. It's the forward rate alone, in the high-pressure limit, so a small molecule at a reactor's pressure can be far slower, and a surface far faster. The rates aren't checked against measurements, and an error of 10 kJ/mol changes one 8-fold at 300 °C. The methods share their entropies, whose error can be tenfold too, and isn't in the spread.", "200 °C": {"log10_of_the_rate_per_s": {"ωB97M-V": -15.6, "PBE0-D3(BJ)": -14.5, "r²SCAN-D4": -13.1, "ωB97M(2)": -15.4, "CCSD(T)": -14.5}, "spread_across_methods_in_powers_of_ten": 2.6, "in_ωB97M-V": {"set_by": "the products' parting", "ΔH_kJ_per_mol": 303, "log10_of_the_prefactor_of_exp(−ΔH/RT)_per_s": 17.8}}, "300 °C": {"log10_of_the_rate_per_s": {"ωB97M-V": -9.9, "PBE0-D3(BJ)": -8.9, "r²SCAN-D4": -7.7, "ωB97M(2)": -9.7, "CCSD(T)": -8.9}, "spread_across_methods_in_powers_of_ten": 2.1, "in_ωB97M-V": {"set_by": "the products' parting", "ΔH_kJ_per_mol": 302, "log10_of_the_prefactor_of_exp(−ΔH/RT)_per_s": 17.7}}, "400 °C": {"log10_of_the_rate_per_s": {"ωB97M-V": -5.8, "PBE0-D3(BJ)": -5.0, "r²SCAN-D4": -4.0, "ωB97M(2)": -5.6, "CCSD(T)": -5.0}, "spread_across_methods_in_powers_of_ten": 1.8, "in_ωB97M-V": {"set_by": "the products' parting", "ΔH_kJ_per_mol": 301, "log10_of_the_prefactor_of_exp(−ΔH/RT)_per_s": 17.6}}}, "species": [{"species": "PH2(SiH3)", "name": "(silyl)phosphine", "formula": "H5PSi", "spin": "singlet", "starts_relaxed": {"by the learned potential": 24, "by DFT, until clearly higher": 3}, "in_PBE0-D3(BJ)": {"bonds_to_the_centre": [{"ligand": "H", "count": 2, "distances_Å": {"P–H": 1.421}, "bond_order": 0.98, "relaxed_force_constant_N_per_m": 331, "ligand's_intrinsic_charge_e": 0.01}, {"ligand": "SiH3", "count": 1, "distances_Å": {"P–Si": 2.255}, "bond_order": 1.02, "relaxed_force_constant_N_per_m": 190, "ligand's_intrinsic_charge_e": 0.11}], "angles_degrees": {"H–P–H": [93], "H–P–Si": [94]}, "centre's_charge_e": {"intrinsic": -0.13, "Bader": 0.43}, "dipole_moment_D": 0.64, "highest_filled_level_eV": -7.65, "orbital_gap_eV": 7.31, "zero_point_energy_kJ_per_mol": 110.1, "entropy_at_298_K_J_per_mol_K": 280, "strongest_harmonic_infrared_bands_[cm⁻¹,km/mol]": [[896, 257], [937, 43], [2213, 72], [2225, 175], [2408, 36]], "atoms_Å": "P 0.000 0.000 0.000; H 0.217 0.869 -1.103; H -1.394 0.269 0.045; Si 0.501 1.582 1.527; H 1.973 1.781 1.517; H 0.092 1.081 2.864; H -0.164 2.887 1.277"}}, {"species": "PH2", "name": "phosphorus dihydride", "formula": "H2P", "spin": "doublet", "⟨S²⟩_in_ωB97M-V": 0.753, "starts_relaxed": {"by the learned potential": 8, "by DFT, until clearly higher": 3}, "in_PBE0-D3(BJ)": {"bonds_to_the_centre": [{"ligand": "H", "count": 2, "distances_Å": {"P–H": 1.423}, "bond_order": 1.0, "relaxed_force_constant_N_per_m": 329, "ligand's_intrinsic_charge_e": 0.01}], "angles_degrees": {"H–P–H": [91]}, "centre's_charge_e": {"intrinsic": -0.02, "Bader": 1.03}, "centre's_intrinsic_spin_population": 1.05, "dipole_moment_D": 0.58, "highest_filled_level_eV": -7.24, "orbital_gap_eV": 4.13, "zero_point_energy_kJ_per_mol": 35.3, "entropy_at_298_K_J_per_mol_K": 213, "strongest_harmonic_infrared_bands_[cm⁻¹,km/mol]": [[1116, 17], [2388, 48], [2398, 57]], "atoms_Å": "P 0.000 0.000 0.000; H -0.328 -0.285 1.355; H 1.155 -0.830 0.067"}}, {"species": "SiH3", "name": "silyl radical", "formula": "H3Si", "smiles": "[SiH3]", "spin": "doublet", "⟨S²⟩_in_ωB97M-V": 0.751}], "run_times": ["search over shapes, conformers and spins, with the learned potential OrbMol-v2, 3 runs (3 to 7 atoms): 6 to 16 s each on 4 vCPUs (AMD EPYC).", "PBE0-D3(BJ) relaxations and vibrations, in the DFT code, 3 runs (3 to 7 atoms): 9 to 47 s each on 4 vCPUs (AMD EPYC).", "single points in four functionals, with PBE0's charges and bond orders, in the DFT code, 3 runs (3 to 7 atoms): 11 to 32 s each on 4 vCPUs (AMD EPYC).", "CCSD(T) in a triple-zeta basis, and MP2 in a quadruple-zeta one, in the DFT code (7 atoms): 11 s on 8 vCPUs (AMD EPYC).", "CCSD(T) in a triple-zeta basis, and MP2 in a quadruple-zeta one, in the DFT code, 2 runs (3 to 4 atoms): 4 s each on 4 vCPUs (AMD EPYC).", "PBE0-D3(BJ) single points of the two unrelaxed fragments, in the DFT code (3 atoms): 6 s on 4 vCPUs (AMD EPYC)."]}